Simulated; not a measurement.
{"formula": "Cs2TlSbBr6", "space_group": "P2_1/c", "property": "refractive index and optical absorption", "method": {"name": "r²SCAN with spin–orbit coupling, by independent particles, with the shift that would give HSE06's gap without the coupling, and without excitons, local fields or phonons", "program": "dft", "known_error": "In our tests it missed 15 measured gaps of compounds of Tl, Pb or Bi by 0.4 eV on average, mostly too low, and eight refractive indices were 4% too high."}, "notes": ["Each transition is smeared by 0.1 eV, which limits how well an onset is placed.", "In our tests on five halides of Tl or Pb, HSE06's gap with the coupling was 0.4 to 1.0 eV narrower than the measured one.", "The remaining notes are on the crystal's structure and ground state.", "Without spin–orbit coupling, the gap in r²SCAN+rVV10 of a halide of Tl or Pb is typically about 10% too narrow.", "With spin–orbit coupling a gap in r²SCAN+rVV10 is usually too narrow, so it needn't be nearer the real one than the gap without."], "caution": "Some of these results are doubtful; see the notes after them.", "structure": {"cell": {"a": 7.82, "b": 8.517, "c": 14.138, "beta": 123.98}, "sites": [["Cs", "4e", 0.2823, 0.0735, 0.7528], ["Tl", "2a", 0, 0, 0], ["Sb", "2d", 0.5, 0, 0.5], ["Br", "4e", 0.2008, 0.0056, 0.2646], ["Br", "4e", 0.234, 0.6765, 0.0328], ["Br", "4e", 0.3557, 0.2167, 0.0319]], "relaxed_in": "r²SCAN+rVV10", "starting_structure": "a calculated one from the Alexandria database"}, "values": {"refractive_index_at_long_wavelengths": 2.19, "electronic_permittivity": 4.79, "refractive_index_at_589_nm": 2.43, "refractive_index_at_589_nm_by_polarisation": {"along a": 2.28, "along b": 2.39, "perpendicular to the ab plane": 2.61}, "birefringence_at_long_wavelengths": 0.087, "birefringence_at_589_nm": 0.337, "abbe_number": null, "onset_of_direct_absorption_at_1_per_μm_eV": 1.79, "onset_above_band_gap_eV": 0.31, "onset_of_direct_absorption_at_10_per_μm_eV": 2.61, "direct_absorption_at_589_nm_per_μm": 4.2, "efficiency_of_an_ideal_solar_cell_0.5_μm_thick_by_direct_absorption_percent": 24.2}, "ground_state": {"method": "r²SCAN+rVV10", "program": "dft", "energy_above_hull_meV_per_atom": 25, "magnetic_order": "none"}, "notes_on_the_results": {"notes": ["Every transition is moved up by 0.28 eV, which without the coupling would make the least direct gap 1.96 eV, as in HSE06. The coupling narrows r²SCAN's least direct gap by 0.49 eV, to 1.20 eV, which the shift makes 1.47 eV. It narrows r²SCAN's band gap by 0.49 eV, and the same change turns the 1.96 eV in HSE06 into 1.47 eV.", "Direct absorption that is under 1 per μm, but can still matter in a thick piece, begins at the least direct gap of 1.47 eV. The absorption at 589 nm is rough: near that height above the edge, a sum on this k-mesh without the coupling is up to 30% off the converged absorption. The absorption that is given below without the coupling is the converged one.", "Some polarisation reaches 1 per μm at 1.47 eV, but from 1.52 to 1.75 eV none does, and only at 1.82 eV do they all. The first polarisation lies at 49° from c and the last along b, 90° apart. In between, the strongest absorption falls back to 0.08 per μm, at 1.66 eV.", "Up to 8 eV, the mean ε₂, smoothed by 0.1 eV, has peaks of 3.6 at 2.8 eV, 4.3 at 3.4 eV and 4.0 at 4.9 eV.", "Light of 589 nm lies above the direct gap, so the index there is the real part of a complex one, which we haven't tested and which can change fast with the wavelength. The mean index rises by 0.1959 from 656 to 486 nm, for an Abbe number of 7.3, which doesn't count, since the crystal absorbs at or near those wavelengths.", "Sunlight (AM1.5G) offers 30.0 mA/cm² above the band gap of 1.47 eV, of which a film 500 nm thick on a mirror, with no reflection at its front, absorbs 22.6. With only the radiative loss of a perfect absorber with that gap, a film's efficiency would be 24.2%.", "Without the coupling, by the same functional and shift, absorption would reach 1 per μm at 1.96 eV, which is at its band gap of 1.96 eV; the spread between polarisations would be 0.26 eV; at 589 nm the absorption would be 1.9 per μm and the index 2.46; a film's efficiency would be 20.9%.", "A weaker band lies below the main absorption, and the onset at 1 per μm may be either's."]}, "run_times": {"this_property": ["r²SCAN single point (20 atoms, 12 k-points): 8 s on 4 vCPUs (AMD EPYC).", "r²SCAN single point (20 atoms, 60 k-points): 8 s on 16 vCPUs (AMD EPYC).", "r²SCAN single point with band energies, 2 runs (20 atoms, 12 k-points): 6 s (bands at 12 k-points) and 41 s (bands at 55 k-points) on 16 vCPUs.", "HSE06 single point with band energies (20 atoms, 12 k-points, bands at 4 k-points): 29 s on 32 vCPUs (Intel Xeon).", "r²SCAN+SOC single point with band energies (20 atoms, 12 k-points, with a search for the band edges over many further k-points): 38 s on 16 vCPUs (Intel Xeon).", "r²SCAN+SOC single point with independent-particle optics (20 atoms, 24 k-points, 192-point k-mesh for the optics, 438 bands): 8.1 min on 16 vCPUs (Intel Xeon).", "r²SCAN single point with independent-particle optics (20 atoms, 24 k-points, 192-point k-mesh for the optics, 219 bands): 75 s on 16 vCPUs (Intel Xeon).", "r²SCAN single point with independent-particle optics (20 atoms, 24 k-points, 12-point k-mesh for the optics, 219 bands, k·p interpolation between the k-points): 2.7 min on 4 vCPUs (Intel Xeon).", "Together these used 3.4 vCPU-hours."]}}